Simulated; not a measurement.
{"formula": "Cs2HgSn3S8", "space_group": "P2_12_12_1", "property": "relaxed structure and ground state", "method": {"name": "r²SCAN+D3", "program": "dft", "in_general": "The crystal is relaxed with density functional theory in a plane-wave PAW code, using r²SCAN+D3, with spin. That is r²SCAN, a meta-GGA functional, with the D3(BJ) correction for dispersion forces. DFT starts from a learned potential's guess (PET-MAD or PET-OMat) where that lies near the starting structure, and from the starting structure too where the guess goes far. A few collinear magnetic orders are tried wherever a moment survives, and the relaxation keeps the starting symmetry unless such an order lowers it. All this is at 0 K, for perfectly ordered crystals, without zero-point energy, spin–orbit coupling or a Hubbard U. D3 adds an attraction between pairs of atoms, whose strength goes by their elements and their numbers of neighbours. It is used with Becke–Johnson damping and without its three-body term. D4 has one, but its pair terms differ too, since they depend on charges and have other fitted numbers. In the binding between layers, chains or molecules, that difference outweighed the triples in about half of 38 crystals that we compared. For some elements the pairs' strength can change abruptly with the number of neighbours, which put steps of up to 75 meV per atom in the energies of their measured crystals as we scaled the cells. Such steps turned up with Cr, Mn, Fe, Co, Ni, Ge, Mo, Tc, Ru, Pd, In, Sn, W, Re, Tl and Pb, though seldom with some of them."}, "notes": ["The dispersion term of r²SCAN+D3 can change abruptly with an atom's number of neighbours. As we scaled measured crystals' cells, this put steps of up to 6 meV per atom in the energies of some with Sn. We didn't check this crystal or its elements' references for such a step. One could make its cell and energy wrong."], "structure": {"cell": {"a": 7.699, "b": 12.301, "c": 17.987}, "sites": [["Cs", "4a", 0.2355, 0.185, 0.1593], ["Cs", "4a", 0.2471, 0.1317, 0.5523], ["Hg", "4a", 0.0273, 0.9959, 0.349], ["Sn", "4a", 0.0157, 0.479, 0.6527], ["Sn", "4a", 0.2313, 0.4257, 0.9845], ["Sn", "4a", 0.2361, 0.4496, 0.3216], ["S", "4a", 0.0041, 0.1005, 0.739], ["S", "4a", 0.0031, 0.6128, 0.5513], ["S", "4a", 0.0239, 0.8827, 0.2285], ["S", "4a", 0.0325, 0.8699, 0.4618], ["S", "4a", 0.2293, 0.864, 0.8531], ["S", "4a", 0.2312, 0.627, 0.159], ["S", "4a", 0.2357, 0.6175, 0.9497], ["S", "4a", 0.2417, 0.6414, 0.3578]], "relaxed_in": "r²SCAN+D3", "starting_structure": "a measured one from the Crystallography Open Database", "before_relaxation": {"space_group": "P2_12_12_1", "cell": {"a": 7.667, "b": 12.341, "c": 17.901}, "sites": [["Cs", "4a", 0.2379, 0.1837, 0.1593], ["Cs", "4a", 0.2458, 0.1368, 0.5541], ["Hg", "4a", 0.0301, 0.9951, 0.3503], ["Sn", "4a", 0.0148, 0.4811, 0.6516], ["Sn", "4a", 0.231, 0.4269, 0.9842], ["Sn", "4a", 0.2344, 0.4534, 0.3196], ["S", "4a", 0.0041, 0.0988, 0.7388], ["S", "4a", 0.0041, 0.6121, 0.5509], ["S", "4a", 0.0246, 0.8854, 0.2294], ["S", "4a", 0.0326, 0.871, 0.4628], ["S", "4a", 0.2288, 0.8666, 0.854], ["S", "4a", 0.231, 0.6222, 0.1593], ["S", "4a", 0.2383, 0.6161, 0.9473], ["S", "4a", 0.2402, 0.6425, 0.3586]]}}, "values": {"volume_Å3_per_atom": 30.42, "density_g_per_cm3": 4.21, "formation_energy_eV_per_atom": -0.752, "band_gap_eV": 2.07, "least_direct_gap_eV": 2.07, "magnetic_order": "none"}, "measured": ["Measured at an unlisted temperature: a = 7.667 Å, b = 12.341 Å and c = 17.901 Å (Morris et al., Chemistry of Materials, 2013; COD 4001814). The relaxed volume is 0.6% larger. In the measured cell, the relaxed fractional coordinates put every atom within 0.08 Å of its measured place."], "notes_on_the_results": {"notes": ["Relaxed Cs₂HgSn₃S₈: space group P2_12_12_1, 56 atoms in the primitive cell, 30.42 Å³ per atom, 4.21 g/cm³", "Neighbours: Cs1 has 11 S at 3.55 to 4.30 Å and 4 Sn at 4.32 to 4.56 Å [1 more S at 4.91 Å]. Cs2 has 9 S at 3.54 to 4.05 Å. Hg has 4 S (2 at 2.55, 1 at 2.57 and 1 at 2.58 Å) [HgS₄ tetrahedron, angles 98 to 116°]. Sn1, Sn2 and Sn3 have 4 S at 2.34 to 2.46 Å [SnS₄ tetrahedron, angles 94 to 118°]. S1, S2 and S7 have 2 Sn at 2.41 to 2.46 Å (85 to 102° apart) and 3 Cs at 3.60 to 4.30 Å. S3 has 1 Sn at 2.34 Å, 1 Hg at 2.58 Å (Sn–S–Hg 98°) and 3 Cs (1 at 3.63, 1 at 3.74 and 1 at 4.25 Å). S4 has 1 Sn at 2.35 Å, 1 Hg at 2.55 Å (Sn–S–Hg 98°) and 3 Cs (1 at 3.76, 1 at 3.97 and 1 at 4.03 Å). S5 has 1 Sn at 2.36 Å, 1 Hg at 2.55 Å (Sn–S–Hg 100°) and 2 Cs at 3.55 and 3.59 Å. S6 has 1 Sn at 2.35 Å, 1 Hg at 2.57 Å (Sn–S–Hg 107°) and 1 Cs at 3.54 Å. S8 has 2 Sn at 2.43 and 2.45 Å (86° apart) and 2 Cs at 3.73 and 4.07 Å. The shortest Sn–Sn distance is 3.32 Å and Hg–Sn 3.70 Å.", "Formation energy: −0.752 eV per atom, from bcc Cs (space group Im-3m), solid Hg (space group R-3m), grey Sn (space group Fd-3m) and orthorhombic S₈ (space group Fddd).", "Magnetism: no moments survive from a start with parallel spins.", "Band gap (r²SCAN+D3): 2.07 eV, direct, at Γ."]}, "run_times": {"this_calculation": ["The learned potential PET-MAD, first guess at the structure, which DFT may not use (56 atoms): 11 s on 4 vCPUs (Intel Xeon).", "r²SCAN+D3 single point, 2 runs (56 atoms): 44 s (6 k-points, spin-polarised) and 48 s (45 k-points) on 16 vCPUs (AMD EPYC).", "r²SCAN+D3 relaxation (56 atoms, 6 k-points, 6 steps): 55 s on 16 vCPUs (Intel Xeon).", "r²SCAN+D3 single point with band energies, 2 runs (56 atoms, 8 k-points): 34 s (bands at 4 k-points) and 74 s (bands at 27 k-points) on 16 vCPUs.", "s-dftd3, D3 dispersion energies at several volumes (56 atoms): 1 s on 4 vCPUs (Intel Xeon).", "Together these used 69 vCPU-minutes."]}}